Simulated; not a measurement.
{"formula": "Ba3RhAg", "space_group": "P2_1/m", "property": "orbital make-up of the electronic states", "method": {"name": "r²SCAN, with Löwdin's projections of the states", "program": "our DFT code", "known_error": "In our tests on 61 crystals, our DFT code and VASP agreed within 0.05 eV on a centre and 1 point on a share nine times in ten, but another choice of orbitals often changes a share by 10 to 60% of itself, and typically moves a centre by 0.1 eV, or by 0.3 for an early metal's d and 0.7 for a metal's p."}, "notes": ["Our DFT code projects the states on free atoms' orbitals, made orthogonal by Löwdin's method, and our own script averages over energy, so counts and shares are approximate.", "A shell's centre is the mean energy of the middle 80% of its filled states, over all its element's atoms, and its marks are the means around their 10% and 90% points. Its count includes its share of the bonds, so a formally empty shell has one too.", "Energies are from the Fermi level, and states are counted down to −12 eV, or −17 for Ba 5p. A shell may have gaps between its marks, so its centre is a mean and needn't be a level. Weight in a distant band can pull a mark far out, and the centre too.", "Densities of states are of both spins, and are converged to about 5%, except beside narrow peaks and in dips. Those at the Fermi level are averaged over about 0.1 eV, so beside a steep edge they take in its tail.", "The rest of the states lies in shells that aren't named, such as most elements' outer s, or in no orbital, as between the atoms. Most metals' empty p shells aren't projected on, so their neighbours' counts and shares take in part of that weight.", "The empty d shell of Ba is projected on for the shares, and not for the counts.", "The d shell of Ba is wide enough to take in part of the neighbours' states, so its weight at the Fermi level can be too high.", "These states are calculated without spin–orbit coupling, which would split Ba 5p."], "caution": "The crystal's structure or ground state is in some doubt; see the notes after the results.", "values": {"filled_shells": {"Ba 5p": {"electrons_per_atom": 6.0, "centre_eV": -14.38, "lower_mark_eV": -14.7, "upper_mark_eV": -14.1}, "Rh 4d": {"electrons_per_atom": 8.7, "centre_eV": -2.11, "lower_mark_eV": -3.5, "upper_mark_eV": -0.9}, "Ag 4d": {"electrons_per_atom": 9.9, "centre_eV": -4.84, "lower_mark_eV": -4.9, "upper_mark_eV": -4.8}}, "states_at_the_fermi_level_per_eV_per_atom": 0.61, "mean_states_per_eV_per_atom_in_ranges_from_the_fermi_level": {"−1.5 to 0 eV": 0.69, "−0.3 to 0 eV": 0.66, "0 to 0.3 eV": 0.86, "0 to 1.5 eV": 1.25}, "shares_at_the_fermi_level_percent": {"Ba 5d": 59, "Rh 4d": 19, "Ag 4d": 1, "the rest": 22}, "states_at_the_fermi_level_per_eV_per_atom_of_its_element": {"Ba 5d": 0.6, "Rh 4d": 0.58, "Ag 4d": 0.019}}, "structure": {"cell": {"a": 8.998, "b": 4.884, "c": 9.278, "beta": 113.76}, "sites": [["Ba", "2e", 0.0734, 0.25, 0.2308], ["Ba", "2e", 0.3021, 0.25, 0.8991], ["Ba", "2e", 0.6591, 0.25, 0.4227], ["Rh", "2e", 0.031, 0.25, 0.5385], ["Ag", "2e", 0.6631, 0.25, 0.8241]], "relaxed_in": "r²SCAN", "starting_structure": "a calculated one from the Alexandria database"}, "ground_state": {"method": "r²SCAN", "program": "our DFT code", "energy_above_hull_meV_per_atom": 59, "magnetic_order": "antiferromagnetic", "kind_of_order_is_decided_in_this_method": false}, "notes_on_the_results": {"notes": ["Within 1.5 eV of the Fermi level the density of states, per eV and atom and averaged over about 0.1 eV, is highest (1.56) at +1.45 eV. Within 1.5 eV of the Fermi level it is lowest (0.48) at −1.40 eV.", "The remaining notes are on the crystal's structure and ground state.", "The magnetic order is undecided, since the lowest states are too close to rank with confidence. DFT often gives a metal weak moments that the real one lacks, so this one's may not be real."]}, "run_times": {"this_property": ["Our DFT code, r²SCAN single point with density of states, with its SCF unconverged, 2 runs (20 atoms, 84 k-points, 490-point k-mesh for the density of states, spin-polarised): 7.6 to 11 min each on 16 vCPUs (AMD EPYC).", "Our DFT code, r²SCAN single point with density of states, 2 runs (20 atoms, 84 k-points, 490-point k-mesh for the density of states, spin-polarised): 9.4 to 9.7 min each on 32 vCPUs (AMD EPYC).", "Together these used 15 vCPU-hours.", "Of these, the runs added for the analysis of the shells (methods run: r²SCAN) used 8.0 vCPU-hours.", "Of these, the runs added for the analysis of the Fermi level (methods run: r²SCAN) used 7.1 vCPU-hours.", "A calculation may also rest on runs that weren't added for it."]}}